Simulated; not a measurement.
{"formula": "P2O3", "space_group": "P2_1", "property": "band gap under pressure", "method": {"name": "r²SCAN+rVV10, from cells of slightly less and more volume with the shape and atoms relaxed, at 0 K", "program": "dft", "known_error": "In our tests of r²SCAN on nine mostly stiff crystals without moments, the gap's dE/d ln V was on average 1.0 eV from the measured one and its dE/dP 7 meV per GPa, though a soft crystal's error per GPa can be many times that."}, "notes": ["Its molecules, chains or layers are only weakly bound to one another, so the modulus, and any slope per GPa, is rough.", "The remaining notes are on the crystal's structure and ground state.", "The gap in r²SCAN+rVV10 is typically 20 to 30% too narrow, by our tests."], "caution": "The crystal's structure or ground state is in some doubt; see the notes after the results.", "structure": {"cell": {"a": 7.962, "b": 4.416, "c": 8.155, "beta": 102.82}, "sites": [["P", "2a", 0.0899, 0, 0.1129], ["P", "2a", 0.1214, 0.5478, 0.5689], ["P", "2a", 0.3793, 0.9051, 0.9291], ["P", "2a", 0.4102, 0.432, 0.387], ["O", "2a", 0.0496, 0.8916, 0.556], ["O", "2a", 0.038, 0.2123, 0.9405], ["O", "2a", 0.2367, 0.5827, 0.4232], ["O", "2a", 0.2687, 0.866, 0.0782], ["O", "2a", 0.442, 0.2538, 0.9586], ["O", "2a", 0.4538, 0.2072, 0.5547]], "relaxed_in": "r²SCAN+rVV10", "starting_structure": "a guess, made by putting other elements into another crystal's structure, and relaxing or resizing it with learned potentials"}, "values": {"gap_slope_with_pressure_meV_per_GPa": -162, "gap_slope_with_log_volume_eV": 3.04, "least_direct_gap_slope_with_log_volume_eV": 4.08, "hydrostatic_bulk_modulus_GPa": 18.7}, "ground_state": {"method": "r²SCAN+rVV10", "program": "dft", "energy_above_hull_meV_per_atom": 165, "band_gap_eV": 3.25, "magnetic_order": "none"}, "notes_on_the_results": {"notes": ["With 2% less and more volume (steps of 0.02 in ln V), and the shape and atoms relaxed, the pressure changes by +0.41 and −0.34 GPa, which is a bulk modulus of 18.7 GPa. Each 1% of volume changes a by −0.01%, b by 0.13% and c by 0.83%, and the angles too.", "The r²SCAN+rVV10 gap changes by −58 meV when squeezed and by +64 meV when stretched, so dE/d ln V is 3.04 eV and dE/dP is −162.4 meV per GPa.", "The least direct gap changes by −85 meV when squeezed and by +78 meV when stretched, so its dE/d ln V is 4.08 eV and its dE/dP is −217.9 meV per GPa.", "The remaining notes are on the crystal's structure and ground state.", "The crystal's relaxation moved far from the starting structure."]}, "run_times": {"this_property": ["r²SCAN+rVV10 relaxation in a fixed cell, 7 runs (20 atoms, 144 k-points): from 15 s (1 step) to 69 s (7 steps) on 16 vCPUs (Intel Xeon), summing to 4.4 min.", "r²SCAN+rVV10 single point with band energies, 3 runs (20 atoms, 36 k-points, bands at 63 k-points): 12 s each on 16 vCPUs (Intel Xeon), summing to 36 s.", "Together these used 80 vCPU-minutes."]}}